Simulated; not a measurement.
{"formula": "SrTiO3", "space_group": "I4/mcm", "property": "point defect", "of": {"defect": "O vacancy", "site": ["O", "4a", 0, 0, 0.25]}, "method": {"name": "DD-RSH-CAM supercell at one k-point, with the atoms held where r²SCAN left them after a search in PBEsol, and corrected for its size", "program": "VASP 6.6.1, with our DFT code for the band gap and the permittivities, and pydefect 0.10.1 for the correction", "known_error": "Seven anion vacancies' levels were 0.2 eV from measured ones on average."}, "notes": ["A shallow level's depth isn't the hybrid's own, since the model takes its mass and permittivity from the study in r²SCAN.", "The remaining notes are on the crystal's structure and ground state.", "The gap in r²SCAN is typically 20 to 30% too narrow, by our tests."], "caution": "Some of these results are doubtful; see the notes after them.", "structure": {"cell": {"a": 5.518, "c": 7.827}, "sites": [["Sr", "4b", 0, 0.5, 0.25], ["Ti", "4c", 0, 0, 0], ["O", "4a", 0, 0, 0.25], ["O", "8h", 0.2333, 0.7333, 0]], "relaxed_in": "r²SCAN", "starting_structure": "a calculated one from the Materials Project"}, "values": {"host_band_gap_eV": 4.31, "stable_charges": [2, 1, 0], "further_charges_may_be_stable": true, "transition_levels": [{"charges": "+2/+1", "above_valence_band_eV": 4.31, "below_conduction_band_eV": 0.0, "kind": "shallow donor"}, {"charges": "+1/0", "above_valence_band_eV": 4.31, "below_conduction_band_eV": 0.0, "kind": "shallow donor"}]}, "ground_state": {"method": "r²SCAN", "program": "our DFT code", "energy_above_hull_meV_per_atom": 0, "magnetic_order": "none"}, "notes_on_the_results": {"notes": ["By its imaginary polar vibration the perfect crystal would distort at 0 K, and these numbers are for the undistorted form.", "Charges from +2 to 0 were calculated, in a supercell of 60 atoms whose images lie 9.6 Å apart. There, at one mean-value k-point, away from Γ, VASP relaxed seven defect structures with PBEsol, and then, with r²SCAN, the best at each charge that the defect held. A relaxation stops, often at its first step in the second functional, once it is predicted to gain under 4 meV more in the first or 8 meV in the second, and that gain is counted. One that runs out of steps may have up to 50 meV left. The size correction (after Kumagai and Oba) uses a static permittivity taken as over 200. In our DFT code's perturbation theory with r²SCAN a polar vibration is imaginary, at 88i cm⁻¹, so the crystal has no static permittivity of its own, and that vibration is taken as real and very soft. Of two sites it is on the one that is lowest at a charge of +2, by 0.01 eV in PBEsol. Its other charges were started only there, and on another site its levels may differ.", "VASP then ran DD-RSH-CAM on two of the defect's structures and on the perfect cell, with the atoms held. Those are the states that were stable in r²SCAN or might become so, and the hybrid hasn't tested any other charge. The valence-band top is the perfect cell's highest level, moved by r²SCAN's step from its k-point to the true top, and the gap of 4.3 eV is DD-RSH-CAM's by our DFT code. DD-RSH-CAM's share of exact exchange falls from 100% at short range to 18% at long range, which is the inverse of the crystal's electronic permittivity, and is half way between at 0.3 Å. Where a band edge is made of d levels whose shell isn't full, DD-RSH-CAM's gap can be far too wide: by 1 to 3 eV in the monoxides from MnO to NiO (Liu et al., 2020, J. Phys.: Condens. Matter 32, 015502). In our tests it is 0.7 eV too wide in TiO₂, whose shell is empty, and in LiCoO₂, whose cobalt has no moment, it is 6.5 eV where HSE06 gives 4.2.", "As the Fermi level rises through the gap, the defect's charge goes from +2 to +1, then 0. (+2/+1) is shallow: no deeper state of its electron was found, and a hydrogen-like model with a calculated band mass of 0.84 free-electron masses binds it by under 0.01 eV. (+1/0) is shallow: no deeper state of its electron was found, and a hydrogen-like model with a calculated band mass of 0.84 free-electron masses binds it by under 0.01 eV. No negative state was found to be stable in the gap.", "Counting from the valence-band top, the study from r²SCAN's energies, in HSE06's gap of 3.4 eV, has (+2/+1) shallow, under 0.01 eV from the conduction-band bottom by a hydrogen-like model; (+1/0) shallow, under 0.01 eV from the conduction-band bottom by a hydrogen-like model.", "At a charge of +2, its 2 nearest Ti (at first 1.96 Å away) move about 0.15 Å outwards.", "In DD-RSH-CAM some of the charge is in a band at a charge of +1, so that state is left out.", "No run was made at a negative charge, since the search stops where PBEsol shows no level of the defect's own for more electrons, so such a state isn't ruled out.", "These further numbers aren't settled. A state at a charge of +1 isn't counted, since some of the charge is in a band. If it is counted, then by DD-RSH-CAM's own states, at +2 and +1, (+2/+1) lies 0.02 eV below the conduction-band bottom. The energy of so spread an electron depends on the cell. At its one k-point, the perfect crystal's lowest empty level lies 0.37 eV above the conduction-band bottom, and the electron gains up to 0.36 eV by exchange with itself."]}, "run_times": {"this_property": ["Our DFT code, r²SCAN DFPT permittivity and Born charges with their ground state (10 atoms, 5×5×5 k-mesh, further k-points of its own for the field's response): 9 s on 16 vCPUs (AMD EPYC).", "Our DFT code, RPA@r²SCAN dielectric matrix at one q-point with its ground state (10 atoms, 4 k-points, 1,070 empty bands, 150 eV screening cutoff): 11 s on 16 vCPUs (AMD EPYC).", "Our DFT code, DD-RSH-CAM single point (10 atoms, 75 k-points): 15 s on 16 vCPUs (AMD EPYC).", "Our DFT code, DD-RSH-CAM's screened stand-in single point with band energies (10 atoms, 75 k-points, bands at 3 k-points): 39 s on 16 vCPUs (AMD EPYC).", "Our DFT code, r²SCAN single point, 2 runs (10 atoms): 5 s (75 k-points) and 8 s (7×7×7 k-mesh) on 4 vCPUs (AMD EPYC).", "Our DFT code, HSE06 single point with band energies (10 atoms, 75 k-points, bands at 3 k-points): 20 s on 16 vCPUs (AMD EPYC).", "Our DFT code, r²SCAN single point with band energies (10 atoms, 6×6×6 k-mesh, bands at 4 k-points): 7 s on 4 vCPUs (AMD EPYC).", "Our DFT code, r²SCAN DFPT Γ-point phonons, permittivity and Born charges with their ground state (10 atoms, 5×5×5 k-mesh, further k-points of its own for the field's response): 16 s on 16 vCPUs (AMD EPYC).", "pydefect, finite-size charge corrections, 8 runs: 2 s each on 4 vCPUs, summing to 16 s.", "Its runs, timed or not, include those on the perfect crystal, and the semilocal search for the defect's structures."]}}